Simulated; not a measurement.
{"formula": "PrNiO3", "space_group": "Pnma", "property": "electric field gradients and quadrupole couplings", "method": {"name": "r²SCAN+U (U = 2.4 eV on Ni)", "program": "our DFT code", "known_error": "In our tests on 74 crystals, none a known magnet or with a U, 83 quadrupole couplings lay typically 10% from the measured ones, but small ones can be far off, and in four salts with nearly degenerate d orbitals Fe's Mössbauer splittings were mostly 1.6 to 3 times too large."}, "notes": ["The gradients are for atoms at rest. Vzz is the tensor's principal value of largest size. A coupling is the size of eQVzz/h, for the isotope's tabulated quadrupole moment Q (Stone, IAEA, INDC(NDS)-0833, 2021). A site's number counts its element's sites in the structure's order.", "The gradients are those of the magnetic state, whose order, uneven filling of the orbitals or slight distortion can give a site a gradient or an asymmetry that the structure's symmetry forbids. Where it makes a site's atoms differ, the largest is given. An NQR line leaves out the hyperfine field of that order, which would split it.", "In our tests on five metals of lanthanides with 4f in the core, each relaxed in both codes, our DFT code's and VASP's gradients at atoms other than the lanthanide and Pt differed by up to a quarter, and small ones and their asymmetries by more.", "Any hyperfine field from the 4f moments of Pr is left out.", "The remaining notes are on the crystal's structure and ground state.", "Pr is calculated as trivalent, with its 4f electrons held in the core, so their moment and levels are left out. Its PAW file is pslibrary's, regenerated with an added f projector that was set by agreement with VASP.", "r²SCAN+U can choose the wrong magnetic order, or give one to a crystal that really has none."], "caution": "Some of these results are doubtful; see the notes after them.", "values": {"sites": {"Pr": {"Vzz_1e21_V_per_m2": null}, "Ni": {"Vzz_1e21_V_per_m2": null}, "O1": {"Vzz_1e21_V_per_m2": 11.4, "asymmetry": 0.03, "Vzz_axis": "along b (towards a neighbouring Ni)", "isotope": "17O", "quadrupole_coupling_size_MHz": 7.06, "highest_NQR_line_MHz": 2.12}, "O2": {"Vzz_1e21_V_per_m2": 11.6, "asymmetry": 0.04, "Vzz_axis": "towards a neighbouring Ni", "isotope": "17O", "quadrupole_coupling_size_MHz": 7.16, "highest_NQR_line_MHz": 2.15}}}, "structure": {"cell": {"a": 5.386, "b": 7.661, "c": 5.454}, "sites": [["Pr", "4c", 0.0267, 0.25, 0.494], ["Ni", "4a", 0, 0, 0], ["O", "4c", 0.4946, 0.25, 0.5675], ["O", "8d", 0.2261, 0.537, 0.727]], "relaxed_in": "r²SCAN+U (U = 2.4 eV on Ni)", "starting_structure": "a measured one from the Crystallography Open Database"}, "ground_state": {"method": "r²SCAN+U", "program": "our DFT code", "energy_above_hull_meV_per_atom": 0, "magnetic_order_without_4f_moments": "ferromagnetic"}, "notes_on_the_results": {"notes": ["In 10²¹ V/m², Vzz comes out as −9.69 (asymmetry 0.08) at Pr. That isn't given as a value, since the 4f electrons are frozen as a round shell, which leaves out their own gradient.", "In 10²¹ V/m², Vzz comes out as −0.29 (asymmetry 0.05) at Ni. That isn't given as a value, since it changes much with the k-points.", "By Löwdin's projections, O1's p orbital along the axis of Vzz holds 1.52 electrons, and the two across it 1.75 each on average; O2's p orbital along the axis of Vzz holds 1.51 electrons, and the two across it 1.75 each on average. These counts move charge from anions to cations, so they compare only between sites with like neighbours, and to about 0.03 electron. In our tests such counts followed large changes of a gradient, but not always those of about 10%.", "The remaining notes are on the crystal's structure and ground state.", "The electrons with a U may settle in several states, and this is the lowest that a search found in this cell.", "The crystal comes out as a metal with its U, which suits insulators: a U favours moments, and an order of charges or orbitals that would open a gap can be missed."]}, "run_times": {"this_property": ["Our DFT code, r²SCAN+U single point with electric field gradients, 2 runs (20 atoms, spin-polarised): 48 s (392 k-points) and 79 s (840 k-points) on 16 vCPUs (AMD EPYC).", "Our DFT code, r²SCAN+U single point (20 atoms, 392 k-points, spin-polarised): 49 s on 16 vCPUs (AMD EPYC).", "Together these used 47 vCPU-minutes."]}}